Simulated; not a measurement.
{"formula": "UTa2O8", "space_group": "C2/m", "property": "effective masses", "method": {"name": "r²SCAN without spin–orbit coupling or phonons, as the bare bands' conductivity masses, averaged over each edge's carriers at 300 K", "program": "The DFT code and BoltzTraP2 26.3.1"}, "notes": ["A carrier's mass is the harmonic mean over directions.", "The distance to the next band is the least at one k-point, among the states within 0.1 eV of the edge.", "A density-of-states mass gives the effective density of states at 300 K, and can lie under the conductivity mass where a band isn't parabolic.", "Values are capped at 50 mₑ. A heavier mass is only rough, and the interpolation's noise can make it far too light.", "In reality an actinide's 5f bands are much changed by spin–orbit coupling and by correlation, which are left out, so the figures for any edge that is made of them are only a rough guide.", "Coordinates of k are in the reciprocal axes of the conventional cell.", "The remaining notes are on the crystal's structure and ground state.", "Where empty 5f levels set the gap, that in r²SCAN can be far narrower than a hybrid functional's, and we haven't tested it against measurement.", "With spin–orbit coupling a gap in r²SCAN is usually too narrow, so it needn't be nearer the real one than the gap without."], "caution": "Some of these results are doubtful; see the notes after them.", "values": {"electron_mass_mₑ": 47, "electron_masses_by_direction_mₑ": {"along b": 20, "at 10° from the normal to the ab plane": "over 50", "at 10° from a": "over 50"}, "electron_density_of_states_mass_mₑ": 24, "effective_density_of_conduction_states_at_300_K_per_cm3": 2.9e+21, "conduction_bottom_at": "zone-boundary point k = (1, 0, −0.5)", "distance_to_the_next_conduction_band_eV": 0.19, "hole_mass_mₑ": 4.2, "hole_masses_by_direction_mₑ": {"at 9° from the normal to the bc plane": 2.6, "along b": 5.4, "at 9° from c": 6.4}, "hole_density_of_states_mass_mₑ": 11, "effective_density_of_valence_states_at_300_K_per_cm3": 9.5e+20, "valence_top_at": "near k = (0.28, 0.46, −0.33)", "distance_to_the_next_valence_band_eV": 0.05}, "structure": {"cell": {"a": 8.693, "b": 6.138, "c": 5.148, "beta": 101.67}, "sites": [["U", "2a", 0, 0, 0], ["Ta", "4i", 0.3283, 0, 0.5348], ["O", "4i", 0.1456, 0, 0.7857], ["O", "4i", 0.4437, 0, 0.2613], ["O", "8j", 0.1594, 0.2029, 0.3026]], "relaxed_in": "r²SCAN", "starting_structure": "a calculated one from the Alexandria database"}, "ground_state": {"method": "r²SCAN", "program": "dft", "energy_above_hull_meV_per_atom": 28, "magnetic_order": "none"}, "notes_on_the_results": {"notes": ["Electrons, whose edge lies at the zone-boundary point k = (1, 0, −0.5): 19.7 mₑ along b, 95 at 10° from the normal to the ab plane and 360 at 10° from a, with a harmonic mean of 46.7. Their density-of-states mass, with all bands and valleys, is 23.8 mₑ. At the edge's own wavevector, the next band lies 0.19 eV higher. Among the states within 0.1 eV of the edge, that vertical distance is no smaller.", "HSE06 puts the valence top at Γ, so the holes' masses may differ from these."], "on_the_method": {"known_error": "We have no test on bands as narrow as its electrons' and holes', whose masses depend strongly on the functional, and whose real carriers often hop as small polarons."}}, "run_times": {"this_property": ["r²SCAN single point with band energies, 2 runs (11 atoms, 72 k-points): 15 s (bands at 1 k-point) and 33 s (bands at 113 k-points) on 4 vCPUs (Intel Xeon).", "r²SCAN single point with band energies, 4 runs (11 atoms, 72 k-points): from 13 s (bands at 269 k-points) to 30 s (bands at 320 k-points) on 16 vCPUs (Intel Xeon), summing to 72 s.", "BoltzTraP2, band interpolation and Boltzmann transport (11 atoms, 8 bands, 646 irreducible k-points): 13 s on 4 vCPUs (Intel Xeon).", "Together these used 23 vCPU-minutes."]}}